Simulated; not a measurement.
{"formula": "Y3RuO6", "space_group": "R-3", "property": "relaxed structure and formation energy", "method": {"name": "r²SCAN", "program": "dft", "known_error": "On oxides and halides in our tests, it missed measured formation enthalpies by 0.07 eV per atom and volumes by 1% on average. Its competing phases and elements may have used one too. Put on one zero, their energies agreed within 0.13 meV per atom in nine of ten, but about one magnetic run in fifty ended in another state."}, "notes": ["A learned potential took the relaxation's first steps, and DFT finished it. No distortion of lower symmetry was looked for, except any that an order of spins or orbitals brings, so the crystal may be unstable against one.", "The hull is built from a list of measured and predicted phases of these elements, in the same method. Most of those were relaxed by a learned potential and then loosely by DFT, which in a few left the potential's cell as it was.", "In our tests the cohesive energies of 22 transition metals missed by 0.4 eV per atom on average, and a compound carries its elements' errors in proportion.", "A label such as Ru1 counts that element's sites, in the structure's order.", "The formation energy is relative to hcp Y (ferromagnetic in r²SCAN, unlike the real metal; the moments lower that metal by about 40 meV per Y atom), hcp Ru and O₂ molecules.", "Our list of phases has no other structure of this formula, so none was compared.", "The calculation leaves out spin–orbit coupling, which is strong on Ru, and can change or remove the moments, and with them the order and any gap.", "r²SCAN can choose the wrong magnetic order, or give one to a crystal that really has none."], "caution": "Some of these results are doubtful; see the notes after them.", "values": {"formation_energy_eV_per_atom": -3.136, "energy_above_hull_meV_per_atom": 61, "cohesive_energy_eV_per_atom": 6.71, "band_gap_eV": 0.7, "gap_is_direct": false, "least_direct_gap_eV": 0.75, "density_g_per_cm3": 5.92, "volume_Å3_per_atom": 13.02, "magnetic_order": "ferromagnetic", "kind_of_order_is_decided_in_this_method": false, "net_moment_μB_per_formula_unit": 1.0, "dimensions_of_bonding": 3, "is_polar": false, "nearest_neighbours_Å": {"Ru–O": 2.03, "Y–O": 2.26}, "neighbours": {"Y": "7 O at 2.26 to 2.55 Å and 1 Ru at 2.88 Å", "Ru1": "6 O at 2.11 Å and 6 Y at 2.88 Å [RuO₆ octahedron, angles 77 to 103°]", "Ru2": "6 O at 2.03 Å [RuO₆ octahedron, angles 81 to 99°]", "O1": "1 Ru at 2.11 Å and 4 Y at 2.26 to 2.55 Å", "O2": "1 Ru at 2.03 Å and 3 Y (1 at 2.26, 1 at 2.30 and 1 at 2.39 Å)"}, "shortest_distances_of_other_pairs_Å": {"Y–Y": 3.47}, "lowest_mixture_of_other_formulas": [{"formula": "Y5Ru2O12", "space_group": "C2/m", "share_of_atoms": 0.633, "formation_energy_eV_per_atom": -3.011, "structure_is_by_analogy": true}, {"formula": "Y2O3", "space_group": "Ia-3", "share_of_atoms": 0.333, "formation_energy_eV_per_atom": -3.871, "structure_is_from": "the Materials Project"}, {"formula": "Ru", "share_of_atoms": 0.033}], "energy_above_that_mixture_meV_per_atom": 61}, "structure": {"cell": {"a": 9.752, "c": 9.482}, "sites": [["Y", "18f", 0.0478, 0.2676, 0.1671], ["Ru", "3a", 0, 0, 0], ["Ru", "3b", 0, 0, 0.5], ["O", "18f", 0.032, 0.209, 0.9034], ["O", "18f", 0.0433, 0.2003, 0.3961]], "relaxed_in": "r²SCAN", "before_relaxation": {"source": "a calculated one from the Alexandria database", "space_group": "R-3", "cell": {"a": 9.831, "c": 9.609}, "sites": [["Y", "18f", 0.0478, 0.2675, 0.1677], ["Ru", "3a", 0, 0, 0], ["Ru", "3b", 0, 0, 0.5], ["O", "18f", 0.032, 0.2086, 0.9033], ["O", "18f", 0.0428, 0.2008, 0.3958]]}}, "notes_on_the_results": {"notes": ["Another state ties with parallel spins, which are shown by convention.", "The lowest orders that were compared lie within 1 meV per magnetic atom of each other, so in this method the crystal would order only below about 10 K, if at all, unless other pairs of spins couple more strongly.", "Through its 7 O, Y shares a face with 1 Ru, edges with 8 Y and 1 Ru, and corners with 2 Y and 2 Ru. Through its 6 O, Ru1 shares faces with 6 Y, and corners with 6 Y. Through its 6 O, Ru2 shares edges with 6 Y, and corners with 6 Y.", "The magnetic order is undecided, since the lowest states are too close to rank with confidence.", "The gap depends on the order: in r²SCAN and on the same k-points, another state, with opposed spins and no net moment, has a gap that is 0.08 eV wider.", "The band gap is indirect, from Γ to the zone-boundary point k = (0.5, 0, 0.5). Both edges of the gap belong to the minority spin. The least direct gap within one spin lies at a point near k = (0.23, 0.01, 0.19). Here k is in the reciprocal axes of the conventional cell.", "Without a U, the gap in r²SCAN of a compound with moments on an open d shell can be several times too narrow."]}, "run_times": {"relaxation_and_ground_state": ["The learned potential PET-MAD, first guess at the structure, which DFT may not use (20 atoms): 12 s on 4 vCPUs (Intel Xeon).", "r²SCAN single point, 3 runs (20 atoms): from 8 s (81 k-points, light settings) to 35 s (160 k-points, spin-polarised) on 4 vCPUs, summing to 61 s.", "r²SCAN single point, 7 runs (spin-polarised, light settings): from 5 s (20 atoms, 100 k-points) to 54 s (40 atoms, 64 k-points) on 16 vCPUs, summing to 2.0 min.", "r²SCAN single point (40 atoms, 80 k-points, spin-polarised): 4 s on one H100 GPU.", "r²SCAN relaxation (20 atoms, 81 k-points, spin-polarised, 7 steps): 4 s on one H100 GPU.", "r²SCAN single point with band energies (20 atoms, 160 k-points, bands at 108 k-points, spin-polarised): 52 s on 4 vCPUs (Intel Xeon).", "r²SCAN single point with band energies (20 atoms, 160 k-points, bands at 56 k-points, spin-polarised): 3 s on one H100 GPU.", "Together these used 40 vCPU-minutes and 11 s of an H100."]}}